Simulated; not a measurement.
{"formula": "KLaGeS4", "space_group": "P2_1", "property": "electronic permittivity and Born charges", "method": {"name": "HSE06 perturbation theory, with the ions held, on the structure from r²SCAN+rVV10", "program": "dft", "known_error": "In our tests of HSE06 on 19 crystals without moments, the electronic permittivity was typically 2% from the measured one, and at worst 35% too low."}, "notes": ["The indices and the reflectance, at normal incidence, hold well below the gap and above the vibrations, and the polarisability is by Clausius and Mossotti's relation. A single permittivity is a mean over directions, and the single index and the reflectance follow from the mean electronic permittivity. The principal indices are listed lowest first, and the birefringence is their spread.", "Tensors have x along a and y in the plane of a and b, and a Born tensor is that of the atom at its site's listed position, with a row for each direction of the field. An element's sites are numbered in the structure's order.", "The structure's stability wasn't tested in HSE06.", "The remaining notes are on the crystal's structure and ground state.", "The gap in r²SCAN+rVV10 is typically 20 to 30% too narrow, by our tests."], "values": {"electronic_permittivity": 4.37, "refractive_index": 2.09, "principal_refractive_indices": [1.938, 2.139, 2.187], "birefringence": 0.249, "reflectance_below_the_gap": 0.125, "electronic_polarisability_Å3_per_formula_unit": 23.2, "electronic_permittivity_tensor": [[4.78, 0, -0.06], [0, 4.57, 0], [-0.06, 0, 3.76]], "born_charges_e": [{"site": "K", "mean": 1.37, "tensor": [[1.17, 0, -0.01], [-0.01, 1.2, 0.01], [-0.09, -0.02, 1.73]]}, {"site": "La", "mean": 3.54, "tensor": [[4.55, -0.01, -0.13], [0.01, 3.71, -0.03], [0.13, 0.14, 2.37]]}, {"site": "Ge", "mean": 2.31, "tensor": [[2.86, 0.05, 0], [0.03, 2.4, 0.27], [-0.32, 0.02, 1.65]]}, {"site": "S1", "mean": -1.76, "tensor": [[-2.4, 0.06, 0.08], [0.08, -1.1, 0.03], [0.28, 0.08, -1.78]]}, {"site": "S2", "mean": -1.88, "tensor": [[-2.29, 0.29, -0.19], [0.28, -1.88, -0.27], [-0.17, -0.15, -1.47]]}, {"site": "S3", "mean": -1.77, "tensor": [[-1.94, 0.09, 0.06], [-0.02, -2.11, 0.21], [0.06, 0.1, -1.27]]}, {"site": "S4", "mean": -1.8, "tensor": [[-1.96, 0.04, 0.19], [-0.06, -2.22, 0.29], [0.11, 0.18, -1.23]]}]}, "structure": {"cell": {"a": 6.664, "b": 6.704, "c": 8.609, "beta": 107.6}, "sites": [["K", "2a", 0.2311, 0, 0.4347], ["La", "2a", 0.2674, 0.0132, 0.9451], ["Ge", "2a", 0.2837, 0.4869, 0.1884], ["S", "2a", 0.0865, 0.4844, 0.3496], ["S", "2a", 0.0912, 0.4485, 0.9292], ["S", "2a", 0.481, 0.7438, 0.7661], ["S", "2a", 0.4853, 0.7549, 0.2217]], "relaxed_in": "r²SCAN+rVV10", "starting_structure": "a calculated one from the Materials Project"}, "ground_state": {"method": "r²SCAN+rVV10", "program": "dft", "energy_above_hull_meV_per_atom": 0, "magnetic_order": "none"}, "run_times": {"this_property": ["HSE06 single point (14 atoms, 18 k-points): 24 s on 16 vCPUs (AMD EPYC).", "HSE06 DFPT permittivity and Born charges with their ground state (14 atoms, 18 k-points, further k-points of its own for the field's response): 76 s on 32 vCPUs (AMD EPYC).", "Together these used 47 vCPU-minutes."]}}